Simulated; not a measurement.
{"formula": "Bi2WO6", "space_group": "Aea2", "property": "Raman spectrum", "method": {"name": "harmonic modes at Γ, from force constants, Born charges and Raman tensors by perturbation theory in r²SCAN, with Placzek's formula for a powder's areas at 532 nm and 300 K, off resonance", "program": "The DFT code, with our own scripts for the modes, their symmetries and their areas", "known_error": "In our tests on 40 insulators, half of 110 measured Raman lines were met within 1.4%, and nine in ten within 7%; none of those crystals had an imaginary mode at Γ."}, "notes": ["Strongest means of largest area. Widths aren't calculated, and a narrow line may stand taller.", "A mode whose frequency is imaginary or zero has no Raman strength.", "Only a few kinds of bond are examined in naming a mode's motion, so it may also stretch others.", "Polar modes are given at their transverse frequencies, with only the Raman area that is scattered within about 15 cm⁻¹ of those. Their longitudinal and oblique waves scatter at other frequencies, and are left out of the lines, the total and the shares.", "A negative frequency is an imaginary one.", "Wavevectors q are in the reciprocal axes of the conventional cell. After ≡ comes the shortest equivalent one.", "The vibrations are calculated without spin–orbit coupling, which can shift them with such heavy atoms."], "caution": "Some of these results are doubtful; see the notes after them.", "values": {"lines_allowed_by_symmetry": 51, "strongest_line_cm-1": null, "strongest_line_percent_of_area": null, "strongest_line_efficiency_1e-9_per_cm_per_sr": null, "total_efficiency_1e-9_per_cm_per_sr": null, "lines": [{"frequency_cm-1": -32, "symmetry": "B2", "area_percent_of_strongest": null, "kinetic_energy_and_motion": "O 94%"}, {"frequency_cm-1": 58, "symmetry": "B1", "area_percent_of_strongest": null, "kinetic_energy_and_motion": "W 44%, Bi 43%"}, {"frequency_cm-1": 63, "symmetry": "B2", "area_percent_of_strongest": null, "kinetic_energy_and_motion": "Bi 86%"}, {"frequency_cm-1": 64, "symmetry": "A1", "area_percent_of_strongest": null, "kinetic_energy_and_motion": "Bi 47%, W 40%"}, {"frequency_cm-1": 70, "symmetry": "A2", "area_percent_of_strongest": null, "kinetic_energy_and_motion": "Bi 99%"}, {"frequency_cm-1": 80, "symmetry": "B1", "area_percent_of_strongest": null, "kinetic_energy_and_motion": "Bi 79%, O 15%"}, {"frequency_cm-1": 86, "symmetry": "A2", "area_percent_of_strongest": null, "kinetic_energy_and_motion": "Bi 99%"}, {"frequency_cm-1": 89, "symmetry": "B2", "area_percent_of_strongest": null, "kinetic_energy_and_motion": "Bi 49%, W 32%, O 19%"}, {"frequency_cm-1": 93, "symmetry": "A1", "area_percent_of_strongest": null, "kinetic_energy_and_motion": "Bi 85%"}, {"frequency_cm-1": 105, "symmetry": "A2", "area_percent_of_strongest": null, "kinetic_energy_and_motion": "Bi 97%"}, {"frequency_cm-1": 124, "symmetry": "A1", "area_percent_of_strongest": null, "kinetic_energy_and_motion": "O 98%"}, {"frequency_cm-1": 133, "symmetry": "B1", "area_percent_of_strongest": null, "kinetic_energy_and_motion": "O 86%"}, {"frequency_cm-1": 137, "symmetry": "A1", "area_percent_of_strongest": null, "kinetic_energy_and_motion": "Bi 65%, O 35%"}, {"frequency_cm-1": 150, "symmetry": "B2", "area_percent_of_strongest": null, "kinetic_energy_and_motion": "Bi 89%"}, {"frequency_cm-1": 154, "symmetry": "B1", "area_percent_of_strongest": null, "kinetic_energy_and_motion": "Bi 80%, W 16%"}, {"frequency_cm-1": 178, "symmetry": "B1", "area_percent_of_strongest": null, "kinetic_energy_and_motion": "W 62%, O 21%, Bi 17%"}, {"frequency_cm-1": 187, "symmetry": "B2", "area_percent_of_strongest": null, "kinetic_energy_and_motion": "W 74%, O 23%"}, {"frequency_cm-1": 196, "symmetry": "A2", "area_percent_of_strongest": null, "kinetic_energy_and_motion": "W 77%, O 23%"}, {"frequency_cm-1": 211, "symmetry": "A1", "area_percent_of_strongest": null, "kinetic_energy_and_motion": "O 65%, Bi 35%"}, {"frequency_cm-1": 234, "symmetry": "B1", "area_percent_of_strongest": null, "kinetic_energy_and_motion": "O 90%"}, {"frequency_cm-1": 248, "symmetry": "B2", "area_percent_of_strongest": null, "kinetic_energy_and_motion": "O 92%"}, {"frequency_cm-1": 251, "symmetry": "B1", "area_percent_of_strongest": null, "kinetic_energy_and_motion": "O 91%"}, {"frequency_cm-1": 268, "symmetry": "A1", "area_percent_of_strongest": null, "kinetic_energy_and_motion": "O 94%"}, {"frequency_cm-1": 290, "symmetry": "B2", "area_percent_of_strongest": null, "kinetic_energy_and_motion": "O 93%"}, {"frequency_cm-1": 291, "symmetry": "A2", "area_percent_of_strongest": null, "kinetic_energy_and_motion": "O 97%"}, {"frequency_cm-1": 296, "symmetry": "A1", "area_percent_of_strongest": null, "kinetic_energy_and_motion": "O 86%"}, {"frequency_cm-1": 298, "symmetry": "B1", "area_percent_of_strongest": null, "kinetic_energy_and_motion": "O 84%, W 16%"}, {"frequency_cm-1": 302, "symmetry": "A2", "area_percent_of_strongest": null, "kinetic_energy_and_motion": "O 90%"}, {"frequency_cm-1": 307, "symmetry": "B2", "area_percent_of_strongest": null, "kinetic_energy_and_motion": "O 97%"}, {"frequency_cm-1": 321, "symmetry": "A2", "area_percent_of_strongest": null, "kinetic_energy_and_motion": "O 98%"}, {"frequency_cm-1": 340, "symmetry": "A2", "area_percent_of_strongest": null, "kinetic_energy_and_motion": "O 97%"}, {"frequency_cm-1": 346, "symmetry": "A1", "area_percent_of_strongest": null, "kinetic_energy_and_motion": "O 95%"}, {"frequency_cm-1": 354, "symmetry": "B2", "area_percent_of_strongest": null, "kinetic_energy_and_motion": "O 79%, W 19%"}, {"frequency_cm-1": 386, "symmetry": "A1", "area_percent_of_strongest": null, "kinetic_energy_and_motion": "O 99%"}, {"frequency_cm-1": 414, "symmetry": "B2", "area_percent_of_strongest": null, "kinetic_energy_and_motion": "O 94%"}, {"frequency_cm-1": 416, "symmetry": "B1", "area_percent_of_strongest": null, "kinetic_energy_and_motion": "O 99%"}, {"frequency_cm-1": 418, "symmetry": "A2", "area_percent_of_strongest": null, "kinetic_energy_and_motion": "O 100%"}, {"frequency_cm-1": 422, "symmetry": "A1", "area_percent_of_strongest": null, "kinetic_energy_and_motion": "O 100%"}, {"frequency_cm-1": 437, "symmetry": "B1", "area_percent_of_strongest": null, "kinetic_energy_and_motion": "O 98%"}, {"frequency_cm-1": 452, "symmetry": "A2", "area_percent_of_strongest": null, "kinetic_energy_and_motion": "O 100%"}, {"frequency_cm-1": 500, "symmetry": "B2", "area_percent_of_strongest": null, "kinetic_energy_and_motion": "O 98%"}, {"frequency_cm-1": 518, "symmetry": "B1", "area_percent_of_strongest": null, "kinetic_energy_and_motion": "O 97%"}, {"frequency_cm-1": 553, "symmetry": "A2", "area_percent_of_strongest": null, "kinetic_energy_and_motion": "O 98%"}, {"frequency_cm-1": 603, "symmetry": "B1", "area_percent_of_strongest": null, "kinetic_energy_and_motion": "O 91%; stretches W–O"}, {"frequency_cm-1": 682, "symmetry": "B2", "area_percent_of_strongest": null, "kinetic_energy_and_motion": "O 91%; stretches W–O"}, {"frequency_cm-1": 689, "symmetry": "A2", "area_percent_of_strongest": null, "kinetic_energy_and_motion": "O 95%; stretches W–O"}, {"frequency_cm-1": 703, "symmetry": "B1", "area_percent_of_strongest": null, "kinetic_energy_and_motion": "O 96%; stretches W–O"}, {"frequency_cm-1": 731, "symmetry": "A1", "area_percent_of_strongest": null, "kinetic_energy_and_motion": "O 96%; stretches W–O"}, {"frequency_cm-1": 802, "symmetry": "A1", "area_percent_of_strongest": null, "kinetic_energy_and_motion": "O 100%; stretches W–O"}, {"frequency_cm-1": 818, "symmetry": "B2", "area_percent_of_strongest": null, "kinetic_energy_and_motion": "O 91%; stretches W–O"}, {"frequency_cm-1": 989, "symmetry": "A2", "area_percent_of_strongest": null, "kinetic_energy_and_motion": "O 98%; stretches W–O"}], "optical_modes_by_where_symmetry_allows_them": {"Raman": "13A2", "Raman and infrared": "12A1 + 13B1 + 13B2"}, "mean_electronic_permittivity": 5.66}, "structure": {"cell": {"a": 5.497, "b": 16.555, "c": 5.518}, "sites": [["Bi", "8b", 0.0246, 0.1733, 0], ["W", "4a", 0, 0, 0.4634], ["O", "8b", 0.0776, 0.1071, 0.3889], ["O", "8b", 0.2342, 0.2495, 0.7132], ["O", "8b", 0.2433, 0.4794, 0.1707]], "relaxed_in": "r²SCAN", "starting_structure": "a calculated one from the Materials Project"}, "ground_state": {"method": "r²SCAN", "program": "dft", "energy_above_hull_meV_per_atom": 0, "magnetic_order": "none"}, "notes_on_the_results": {"notes": ["By the unsettled areas, the line of largest area above 50 cm⁻¹, at 802 cm⁻¹ and of symmetry A1, has an efficiency of 668 × 10⁻⁹ per cm and steradian, and 18% of the area of all the transverse lines above 50 cm⁻¹. Together, they have 3680 × 10⁻⁹ per cm and steradian.", "No strongest line or area counts as a value, since the structure is unstable as calculated.", "In the vibration at 802 cm⁻¹, with the largest move of an atom taken as 0.1 Å, the first-order changes of length include +0.07 to +0.10 Å for W–O (1.79 to 1.87 Å long, and changing most at 1.87) and −0.07 to 0.00 Å for Bi–O (2.18 to 2.59 Å long, and changing most at 2.43).", "With a least direct gap of only 2.52 eV in r²SCAN, the Raman strengths are rough, and in our test a gap of 1.2 eV gave ZnO the wrong strongest line. They grow fast as a gap narrows, so any error in the gap shows in them, and a laser of 2.33 eV that is near the real gap, or above it, gives other strengths, by resonance.", "An imaginary frequency means that in r²SCAN the crystal would distort along that vibration. Moving the atoms along the vibration at 32i cm⁻¹ would lower the space group to Pc.", "Its harmonic spectrum, by frozen waves, has a mode of 36i cm⁻¹ at the zone-boundary point q = (0, 0, 1) ≡ (0, 1, 0), so the crystal may distort at 0 K, and all of this is for the undistorted structure.", "The remaining notes are on the crystal's structure and ground state.", "Without spin–orbit coupling, a wide gap in r²SCAN of an oxide of Bi is typically within about 10% of the measured edge of absorption."]}, "run_times": {"this_property": ["r²SCAN DFPT Γ-point phonons, permittivity and Born charges with their ground state (18 atoms, 75 k-points, further k-points of its own for the field's response): 3.6 min on 4 vCPUs (Intel Xeon Platinum 8488C).", "r²SCAN DFPT Γ-point phonons with their ground state (18 atoms, 240 k-points): 2.1 min on 16 vCPUs (AMD EPYC).", "r²SCAN DFPT Raman tensors and χ⁽²⁾ with their ground state (18 atoms, 80 k-points, further k-points of its own for the field's response): 1.8 min on 16 vCPUs (AMD EPYC).", "Together these used 77 vCPU-minutes."]}}